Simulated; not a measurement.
{"formula": "Ba2TaO4", "space_group": "I4/mmm", "property": "plasma frequency and Fermi velocity", "method": {"name": "r²SCAN", "program": "The DFT code and BoltzTraP2 26.3.1", "known_error": "In our tests on 28 metals, its plasma frequencies missed the measured ones by 13% in the median and were mostly too high, most of all in the magnets Fe and FeSn, at 1.7 and 2.6 times the measured."}, "notes": ["BoltzTraP2 interpolated the bands from 180 irreducible k-points. The sums over the Fermi surface are at 300 K, without spin–orbit coupling. The plasma frequency is Drude's, unscreened. All electrons are taken to have one mean free path λ, which isn't calculated. Correlations that make electrons heavier are left out."], "structure": {"cell": {"a": 4.086, "c": 13.428}, "sites": [["Ba", "4e", 0, 0, 0.3507], ["Ta", "2a", 0, 0, 0], ["O", "4c", 0, 0.5, 0], ["O", "4e", 0, 0, 0.1507]], "relaxed_in": "r²SCAN", "starting_structure": "a calculated one from the Alexandria database"}, "values": {"plasma_frequency_eV": 3.34, "rms_fermi_velocity_1e5_m_per_s": 4.89, "resistivity_times_mean_free_path_1e-16_ohm_m2": 22.8, "lowest_plasma_frequency_eV": 2.38, "highest_plasma_frequency_eV": 3.72, "resistivity_times_mean_free_path_along_best_axis_1e-16_ohm_m2": 19.3, "resistivity_times_mean_free_path_along_worst_axis_1e-16_ohm_m2": 35.1}, "ground_state": {"method": "r²SCAN", "program": "dft", "energy_above_hull_meV_per_atom": 37, "magnetic_order": "none"}, "notes_on_the_results": {"notes": ["The plasma frequency is 3.72 eV in the ab plane and 2.38 along c, with a root mean square of 3.34.", "The resistivity times λ is 19.3 × 10⁻¹⁶ Ω m² in the ab plane and 35.1 along c, with a harmonic mean of 22.8."]}, "run_times": {"this_property": ["r²SCAN single point with band energies, 2 runs (7 atoms, 400 k-points): 13 s (bands at 87 k-points) and 13 s (bands at 180 k-points) on 4 vCPUs (AMD EPYC).", "r²SCAN single point with band energies (7 atoms, 400 k-points, bands at 320 k-points): 9 s on 16 vCPUs (AMD EPYC).", "BoltzTraP2, band interpolation and Boltzmann transport, 2 runs (7 atoms, 4 bands): 5 s (87 irreducible k-points) and 5 s (180 irreducible k-points) on 4 vCPUs (Intel Xeon).", "Together these used 4.8 vCPU-minutes."]}}